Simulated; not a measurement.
{"formula": "V12IrGa3", "space_group": "Pmmm", "property": "plasma frequency and Fermi velocity", "method": {"name": "r²SCAN", "program": "The DFT code and BoltzTraP2 26.3.1", "known_error": "In our tests on 28 metals, its plasma frequencies missed the measured ones by 13% in the median and were mostly too high, most of all in the magnets Fe and FeSn, at 1.7 and 2.6 times the measured."}, "notes": ["BoltzTraP2 interpolated the bands from 1980 irreducible k-points. The sums over the Fermi surface are at 300 K, without spin–orbit coupling. The plasma frequency is Drude's, unscreened. All electrons are taken to have one mean free path λ, which isn't calculated. Correlations that make electrons heavier are left out.", "These are the figures of the magnetic order that is given, and can change much with that order."], "caution": "The crystal's structure or ground state is in some doubt; see the notes after the results.", "structure": {"cell": {"a": 4.745, "b": 4.768, "c": 9.531}, "sites": [["V", "2i", 0.2526, 0, 0], ["V", "2j", 0.251, 0, 0.5], ["V", "2r", 0, 0.5, 0.1196], ["V", "2r", 0, 0.5, 0.3696], ["V", "4v", 0.5, 0.2548, 0.2483], ["Ir", "1f", 0.5, 0.5, 0], ["Ga", "1h", 0.5, 0.5, 0.5], ["Ga", "2q", 0, 0, 0.2502]], "relaxed_in": "r²SCAN", "starting_structure": "a calculated one from the Alexandria database"}, "values": {"plasma_frequency_eV": 1.99, "rms_fermi_velocity_1e5_m_per_s": 1.36, "resistivity_times_mean_free_path_1e-16_ohm_m2": 18.6, "lowest_plasma_frequency_eV": 1.93, "highest_plasma_frequency_eV": 2.02, "resistivity_times_mean_free_path_along_best_axis_1e-16_ohm_m2": 18.4, "resistivity_times_mean_free_path_along_worst_axis_1e-16_ohm_m2": 19.1}, "ground_state": {"method": "r²SCAN", "program": "dft", "energy_above_hull_meV_per_atom": 25, "magnetic_order": "antiferromagnetic", "kind_of_order_is_decided_in_this_method": false}, "notes_on_the_results": {"notes": ["The plasma frequency is 2.02 eV along b, 2.01 along a and 1.93 along c, with a root mean square of 1.99. On their own k-mesh, these sums have 1.11 states per eV and atom at the Fermi level.", "The resistivity times λ is 18.4 × 10⁻¹⁶ Ω m² along b, 18.4 along a and 19.1 along c, with a harmonic mean of 18.6.", "The remaining notes are on the crystal's structure and ground state.", "The magnetic order is undecided, since the lowest states are too close to rank with confidence. DFT often gives a metal weak moments that the real one lacks, so this one's may not be real.", "In its magnetic order, a distortion strains the crystal by up to 0.5% and shifts atoms by up to 0.05 Å, which is averaged out in the structure that is given."]}, "run_times": {"this_property": ["r²SCAN single point with band energies, 11 runs (16 atoms, 448 k-points, spin-polarised): from 1.7 min (bands at 111 k-points) to 3.2 min (bands at 495 k-points) on 16 vCPUs (AMD EPYC), summing to 30 min.", "BoltzTraP2, band interpolation and Boltzmann transport, 4 runs (16 atoms, 22 bands): from 6 s (111 irreducible k-points) to 27 s (1,980 irreducible k-points) on 4 vCPUs (AMD EPYC), summing to 47 s.", "Together these used 8.0 vCPU-hours."]}}